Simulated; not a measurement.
{"film": "amorphous In–Zn oxide (In:Zn = 5:1)", "defect": "two H in an oxygen vacancy", "series": "Pairs of H in oxygen vacancies in amorphous In–Zn oxide (In:Zn = 5:1), from site to site", "method": "Plane-wave PAW DFT in our DFT code, at the one k-point (¼, ¼, ¼) and at the film's own fixed lattice. r²SCAN found the structures, with the middle of a smooth cutoff at 330 eV in the searches and then at 540 eV. HSE06, DD-PBE0 and HISS are single points at those structures, at 510 eV. DD-PBE0 has 1/ε∞ = 0.244 of exact exchange, by the film's calculated ε∞, and HISS is a double range-separated hybrid. An even number of electrons was relaxed without spin, and then tested for a lower magnetic state in r²SCAN, but in the hybrids only at saddles with a narrow gap. \"HSE06, relaxed\" is no single point, but has each structure converged again in HSE06. At each charge DFT relaxed starting structures about the site, and for a full shell that stayed there a learned potential proposed more. The lowest form at the site was taken, which needn't be the lowest in the cell. Where hops were searched, it then settled, step by step, into any lower minimum that it reaches with its electrons kept, either over less than 0.2 eV or, if that minimum is no hop away, by a way no higher than its lowest hop. Values are for the settled form unless they say otherwise. At charge 0 only forms with both H on metals were searched, and others may lie lower. At +2, which was searched less widely, the pair is H₂, or one H on metal with a hydroxyl near it. A formation energy has the Fermi level at the conduction edge, counts O from ½O₂ and H from ½H₂ at rest, and has Kumagai and Oba's correction for a charge's images. A level (q/q′) is the Fermi level at which those charges tie. Levels are counted from the same method's conduction edge in the perfect cell, with its atoms at rest, so a negative one is in the gap and a positive one in the band. That edge is at Γ, from a 2×2×2 mesh. Electrons that spread over more than a quarter of the atoms are the band's, and give no value. Atoms' shares and charges, lengths and harmonic wavenumbers are r²SCAN's. A free energy adds the ideal gas and three modes for each atom that comes or goes, and no other change in the film's vibrations or edges. To see whether the glass itself had relaxed, each full shell's form was undone, with any missing O put back in the best of up to 25 holes. A form one hop away wasn't, and may include such a gain. It's the end of one of the lowest few hops, and others may end lower. In, Ga and Zn count as bonded to O within 2.65, 2.35 and 2.5 Å, and to H within 2.45, 2.2 and 2.25. A bond to O is broken or made if it passes that by 0.15 Å on both sides. Coordinates are in Å from the O, the vacant site, the H or the middle of two H.", "film's_making": "The film is modelled by 7 cubic, periodic and stoichiometric cells of 174 atoms, with no surface and no hydrogen of their own. A learned potential cooled each from a melt, at 30 K/ps from 1,900 to 700 K, at no pressure. Most compositions were cooled more slowly, but those like this one then tend to crystallise. 1 more of this film's cells was dropped for beginning to crystallise. r²SCAN relaxed the cells to zero pressure, though a cube keeps a shear stress of about 1 GPa, and aged them: it put a vacancy (neutral, and +2) or a proton at each O, or a hydride beside each metal atom, relaxed, undid that and relaxed again, and kept any form that was over 0.04 eV lower with no O–O or metal–metal bond. A wider search can still find lower ones. A sputtered or ALD film isn't made so, and its structure may differ.", "known_errors": "At 34 sites r²SCAN's search was repeated with twice the effort and another seed. Of their 60 forms, 49 kept their energy within 0.05 eV. Seven came out lower, by up to 0.4 eV (about 30% of r²SCAN's gap), and four higher, by up to 0.75. Forms in five compositions were relaxed again in cells eight times as large, in r²SCAN at the lower cutoff and with no new search. Some bare vacancies then gave their electrons to the band, and fell by 0.4 to 1.5 eV (30% of r²SCAN's gap or more), so the small cell can hold forms that a film wouldn't. They were all three neutral ones whose filled level lay within 0.3 eV of the conduction edge, three of 13 from there to 0.7, and seven of nine at +1 within 0.6, but none of 13 deeper forms. With electrons kept at the defect, 39 levels moved by 0.05 eV (root mean square; 4% of that gap), and 81 formation energies by 0.06, but 20 others, in which more than five atoms move over 0.5 Å, by 0.18 (15%). At the same structures, 16 r²SCAN levels differed in VASP by 0.04 eV, and 40 formation energies by 0.07 (root mean squares; 3 and 5% of the gap). From each method's conduction edge, 29 levels lay on average 0.57 eV higher in r²SCAN than in the RPA with G₀W₀'s edge, and 0.40 higher in HSE06 (19 and 14% of G₀W₀'s gap). DD-PBE0's and HISS's differed from the RPA's by 2 and 5% of it (root mean squares), though their gaps are 17% wider.", "lab_check": "We found no measured thermodynamic level or formation energy of this defect in an amorphous film, so those and their trends with composition are unchecked. HSE06's gap of amorphous InGaZnO₄ is 21% under measured ones, and DD-PBE0's and HISS's are 8 to 9% over.", "cell": {"atoms": "In60 Zn12 O102", "side_Å": 13.24, "film's_density_g/cm³": 6.63}, "site": "cell 3, site 164 (In2Zn), an O that was chosen at random, apart from its cell's others", "that_O_in_the_perfect_film": {"its_metals_(and_how_many_O_each_has)": "Zn at 1.93 Å (5 O), In at 2.10 Å (5 O), In at 2.14 Å (6 O)", "Bader_charge_e": -1.29, "electron's_potential_energy_over_the_mean_at_O_eV": 0.74, "atoms_within_3.5_Å_xyz": "O 0.00 0.00 0.00; Zn 1.53 0.33 -1.13; In -0.64 1.81 0.83; In -0.75 -1.74 -0.99; O 1.11 -1.86 -1.91; O -2.02 -1.97 0.70; O 2.16 -1.09 1.67; O -1.78 2.23 -0.92; O -1.67 -0.57 -2.52; O 0.88 1.55 -2.53; O 2.57 1.73 0.07; O 0.68 1.70 2.52; Zn 2.24 -2.20 -0.12; In -0.28 -2.45 2.08; In -1.19 1.57 -2.77; O 0.51 -3.37 0.36; In 2.66 0.89 1.99; O 3.28 -0.71 -0.96"}, "cell's_gap_eV": {"r²SCAN": 0.94, "HSE06": 1.91, "DD-PBE0": 2.54, "HISS": 2.8, "HSE06, relaxed": 2.0}, "calculated_static_permittivity_in_the_correction": 15.4, "charges": [{"charge": "+2", "starting_structures": "31, of which 1 went to another place or bonding", "hydrogen_is": "one H on metal and a hydroxyl", "hydrogen": [{"nearest_O_Å": 2.84, "its_metals": "Zn at 1.67 Å (3 O), In at 2.18 Å (4 O)", "other_H_Å": 3.119, "Bader_charge_e": -0.46}, {"nearest_O_Å": 0.978, "next_O_Å": 1.84, "between_those_O_Å": 2.72, "nearest_O's_metals": "In at 2.09 Å (5 O), In at 2.16 Å (6 O)", "other_H_Å": 3.119, "Bader_charge_e": 0.6}], "from_the_chosen_site_Å": 1.59, "film's_change": {"furthest_move": "Zn by 0.94 Å", "move_over_0.5_Å": "1 Zn, 1 In and 1 O", "bonds_broken": "2 In–O and 1 Zn–O", "bonds_made": "2 In–O and 2 Zn–O"}, "atoms_within_3.5_Å_xyz": "H -1.36 0.61 -0.47; H 1.36 -0.61 0.47; O 0.86 -0.38 1.27; Zn 0.01 0.84 -1.40; O 1.70 -0.27 -1.31; O 1.04 2.29 -0.36; In 1.32 1.63 1.62; Zn 0.97 -2.26 -1.31; O -0.79 2.09 2.05; O -0.34 -1.61 -2.59; O -0.90 -2.99 -0.18; In -2.16 -1.59 -1.62; In -2.10 2.43 0.46; In -1.87 -2.22 1.57; In 2.92 1.47 -0.99", "H's_wavenumbers_cm⁻¹": [3453, 1363, 1009, 706, 681, 636], "formation_energy_eV": {"r²SCAN": 1.05, "HSE06": 1.15, "DD-PBE0": 1.72, "HISS": 2.09, "HSE06, relaxed": 1.26}, "of_which_the_images'_correction_in_r²SCAN_eV": 0.33, "to_add_for_a_free_energy_eV": {"for its O, against 0.2 bar of O₂": {"100 °C": -0.38}, "for its H, against 0.05 bar of H₂": {"100 °C": 0.72}, "note": "Those two gases can't be in equilibrium together. In H₂, water sets a far lower potential for O, which wasn't calculated."}}, {"charge": "+1", "starting_structures": "2, of which 2 gave electrons to the conduction band", "no_form": "r²SCAN found none here, and the hybrids weren't tried."}, {"charge": "0", "starting_structures": "39, of which 7 went to another place or bonding", "hydrogen_is": "two H on metals", "hydrogen": [{"nearest_O_Å": 2.248, "its_metals": "In at 1.77 Å (5 O), In at 2.28 Å (6 O)", "other_H_Å": 4.0, "Bader_charge_e": -0.4}, {"nearest_O_Å": 2.794, "its_metals": "Zn at 1.72 Å (4 O), In at 2.05 Å (4 O)", "other_H_Å": 4.0, "Bader_charge_e": -0.47}], "from_the_chosen_site_Å": 1.92, "film's_change": {"furthest_move": "O by 0.58 Å", "move_over_0.5_Å": "2 O", "bonds_made": "1 Zn–O"}, "atoms_within_3.5_Å_xyz": "In 0.69 1.58 -0.51; H -1.41 0.12 1.41; H 1.41 -0.12 -1.41; O -1.22 2.06 0.28; O -0.55 -2.29 -0.73; O 1.97 1.19 1.10; O 0.29 -1.66 2.06; In -1.94 -1.53 1.06; O -0.39 1.81 -2.32; In 1.21 0.14 2.75; In 0.91 -3.15 0.72; In 0.59 -2.37 -2.50", "H's_wavenumbers_cm⁻¹": [1592, 1230, 828, 826, 717, 472], "formation_energy_eV": {"r²SCAN": 3.71, "HSE06": 3.52, "DD-PBE0": 3.52, "HISS": 3.71}, "formation_energy_at_the_chosen_site,_before_it_settles_eV": {"r²SCAN": 3.96, "HSE06": 3.8, "DD-PBE0": 3.8, "HISS": 3.94, "HSE06, relaxed": 3.83}, "to_add_for_a_free_energy_eV": {"for its O, against 0.2 bar of O₂": {"100 °C": -0.38}, "for its H, against 0.05 bar of H₂": {"100 °C": 0.58}, "note": "Those two gases can't be in equilibrium together. In H₂, water sets a far lower potential for O, which wasn't calculated."}}], "level_(+2/0)_from_the_conduction_edge_eV": {"r²SCAN": 1.33, "HSE06": 1.18, "DD-PBE0": 0.9, "HISS": 0.81}, "stable_charge_at_the_conduction_edge,_before_any_hop": {"r²SCAN": "+2", "HSE06": "+2", "DD-PBE0": "+2", "HISS": "+2"}, "those_methods_agree_on_it": true, "formation_energy_of_this_site's_vacancy_with_no_H,_before_any_settling_elsewhere,_by_charge_eV": {"+2": {"r²SCAN": 1.78, "HSE06": 1.82, "DD-PBE0": 2.39, "HISS": 2.81, "HSE06, relaxed": 1.87}, "0": {"r²SCAN": 3.54, "HSE06": 3.27, "DD-PBE0": 3.29, "HISS": 3.7, "HSE06, relaxed": 3.28}}, "energy_of_filling_it_from_H₂,_for_each_H,_with_electrons_at_the_conduction_edge_eV": {"from charge 0 to 0": {"r²SCAN": 0.21, "HSE06": 0.27, "DD-PBE0": 0.26, "HISS": 0.12, "HSE06, relaxed": 0.27}, "from charge +2 to 0": {"r²SCAN": 1.09, "HSE06": 0.99, "DD-PBE0": 0.7, "HISS": 0.57, "HSE06, relaxed": 0.98}}, "notes": ["At charge 0, relaxing in HSE06 led to another structure, with a move of 0.6 Å, so that has no value.", "At charge 0, it settled outside the places or the bonding that were searched, and the values are for where it went."], "note_on_the_runs": "A run of rough relaxations has up to four, with the time of all and the steps of the longest.", "run_times": ["rough r²SCAN relaxations of a search, in our DFT code, 27 runs (174 to 175 atoms): 53 to 496 s each on 8 vCPUs (AMD EPYC, Intel Xeon).", "relaxations with a learned potential, and not DFT, 2 runs (175 atoms): 4 s each on one shared H100.", "rough r²SCAN relaxations of a search, in our DFT code, 10 runs (174 to 175 atoms): 312 to 2,093 s each on 4 vCPUs (AMD EPYC, Intel Xeon).", "r²SCAN relaxation and single point, in our DFT code, 5 runs (174 to 175 atoms): 194 to 392 s each on 8 vCPUs (AMD EPYC, Intel Xeon).", "single points in HSE06, DD-PBE0, HISS, with the search for lower states, in our DFT code, 4 runs (174 to 175 atoms): 43 to 49 s each on one H100.", "HSE06 relaxation and single point, in our DFT code, 4 runs (174 to 175 atoms): 23 to 29 s each on one H100.", "r²SCAN force constants by finite differences, in our DFT code, 3 runs (174 to 175 atoms): 181 to 577 s each on 8 vCPUs (AMD EPYC, Intel Xeon).", "the molecule O₂ in each method, in our DFT code (2 atoms): 76 s on one H200.", "the molecule H₂ in each method, in our DFT code (2 atoms): 63 s on one H200.", "single points in r²SCAN, HSE06, DD-PBE0, HISS, with the search for lower states, in our DFT code (174 atoms): 148 s on one H100.", "single points in HSE06, with the search for lower states, in our DFT code (174 atoms): 44 s on one H100."]}